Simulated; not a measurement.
{"formula": "KHg2(SO3)Cl3", "space_group": "Cmc2_1", "property": "orbital make-up of the electronic states", "method": {"name": "r²SCAN+rVV10, with Löwdin's projections of the states", "program": "our DFT code", "known_error": "In our tests on 61 crystals, our DFT code and VASP agreed within 0.05 eV on a centre and 1 point on a share nine times in ten, but another choice of orbitals often changes a share by 10 to 60% of itself, and typically moves a centre by 0.1 eV, or by 0.3 for an early metal's d and 0.7 for a metal's p."}, "notes": ["Our DFT code projects the states on free atoms' orbitals, made orthogonal by Löwdin's method, and our own script averages over energy, so counts and shares are approximate.", "A shell's centre is the mean energy of the middle 80% of its filled states, over all its element's atoms, and its marks are the means around their 10% and 90% points. Its count includes its share of the bonds, so a formally empty shell has one too.", "What a shell has below the lowest energy that is counted, as in the 2s bands of N, O and F, is left out, so its count can be short.", "Energies are from the valence-band top, and states are counted down to −12 eV, or −17 for K 3p and Hg 5d. A shell may have gaps between its marks, so its centre is a mean and needn't be a level. Weight in a distant band can pull a mark far out, and the centre too.", "The shares of the highest filled and the lowest empty state are means over any states that are degenerate with them. Those within 0.3 eV can differ, since a flatter band nearby can outweigh that state.", "These states are calculated without spin–orbit coupling, which would split Hg 5d.", "The remaining notes are on the crystal's structure and ground state.", "The gap in r²SCAN+rVV10 is typically 20 to 30% too narrow, by our tests."], "caution": "Some of these results are doubtful; see the notes after them.", "structure": {"cell": {"a": 5.812, "b": 21.421, "c": 6.776}, "sites": [["K", "4a", 0, 0.2359, 0], ["Hg", "4a", 0, 0.06, 0.4668], ["Hg", "4a", 0, 0.4001, 0.3641], ["S", "4a", 0, 0.1682, 0.5502], ["Cl", "4a", 0, 0.0522, 0.9426], ["Cl", "4a", 0, 0.3448, 0.6578], ["Cl", "4a", 0, 0.4645, 0.0849], ["O", "4a", 0, 0.2073, 0.3743], ["O", "8b", 0.2092, 0.1775, 0.671]], "relaxed_in": "r²SCAN+rVV10", "starting_structure": "a calculated one from the Materials Project"}, "values": {"filled_shells": {"K 3p": {"electrons_per_atom": 6.0, "centre_eV": -11.15, "lower_mark_eV": -11.2, "upper_mark_eV": -11.0}, "Hg 5d": {"electrons_per_atom": 9.9, "centre_eV": -5.45, "lower_mark_eV": -6.4, "upper_mark_eV": -4.1}, "S 3p": {"electrons_per_atom": 1.9, "centre_eV": -6.27, "lower_mark_eV": -9.3, "upper_mark_eV": -2.8}, "Cl 3p": {"electrons_per_atom": 5.6, "centre_eV": -1.9, "lower_mark_eV": -4.6, "upper_mark_eV": -0.8}, "O 2p": {"electrons_per_atom": 4.9, "centre_eV": -2.85, "lower_mark_eV": -6.6, "upper_mark_eV": -0.5}}, "shares_within_0.3_eV_of_the_valence_band_top_percent": {"O 2p": 35, "Cl 3p": 29, "S 3p": 4, "Hg 5d": 3, "the rest": 28}, "shares_within_0.3_eV_of_the_conduction_band_bottom_percent": {"Cl 3p": 29, "Hg 5d": 5, "S 3p": 4, "O 2p": 4, "the rest": 58}, "shares_of_the_highest_filled_state_percent": {"O 2p": 34, "Cl 3p": 28, "S 3p": 5, "Hg 5d": 4, "the rest": 28}, "shares_of_the_lowest_empty_state_percent": {"Cl 3p": 29, "Hg 5d": 6, "S 3p": 4, "O 2p": 4, "the rest": 57}}, "ground_state": {"method": "r²SCAN+rVV10", "program": "our DFT code", "energy_above_hull_meV_per_atom": 55, "magnetic_order": "none"}, "notes_on_the_results": {"notes": ["The highest energy at which K 3p holds most of the states is −11.08 eV, and the next band begins 1.30 eV above that.", "The rest of the states lies in shells that aren't named, such as most elements' outer s, or in no orbital, as between the atoms. At the conduction-band bottom it is so large that the named shells are a poor description. Most metals' empty p shells aren't projected on, so their neighbours' counts and shares take in part of that weight."]}, "run_times": {"this_property": ["Our DFT code, r²SCAN+rVV10 single point with density of states (20 atoms, 100 k-points, 800-point k-mesh for the density of states): 1.8 min on 16 vCPUs (AMD EPYC)."]}}